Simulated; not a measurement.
{"material": "amorphous Ge₂₆Se₄₀S₃₄", "family": "selector and phase-change alloys", "design": {"base": "Ge", "second": "S", "second_percent": 34, "third": "Se", "third_percent": 40, "fourth": null, "fourth_percent": 0}, "nominal_atomic_percent": {"Ge": 26.0, "S": 34.0, "Se": 40.0}, "method": "A learned potential (a NEP) cooled 6 melts of about 100 atoms (starting temperature 1200 K) at 0.7 K/ps, under 0.3 GPa, and another, PET-MAD, annealed them. r²SCAN+rVV10 then relaxed each glass's atoms and volume at 0 K. The melts were cooled under a load, which was chosen to bring six trial glasses near their measured densities. So fast a quench leaves more disorder than a real glass has, and the composition may really crystallise or unmix. VASP then calculated the cells in r²SCAN+rVV10 at one k-point, without spin. A cell counts as relaxed if no force is over 0.15 eV/Å. A learned potential proposes how the ions follow a strain or a field, and directions in which it slides are pinned. That can leave one cell's modulus a fifth too high. The moduli are Voigt's averages, an upper bound. Neighbours are counted within 0.4 Å of the sum of their covalent radii but not across four-membered rings, and their means are over the atoms. The mean bond length averages each kind of bond's median. The formation energy is from the elements' crystals and molecules, whose runs had their own cutoff and k-meshes, with no correction. The electrons' responses are plain r²SCAN's. The spectrum is of independent electrons on a finer mesh, with the empty bands raised by HSE06's shift. Tauc's line is fitted where α is 100,000 to 400,000 per cm. The index is at 1550 nm, from that spectrum alone. The index leaves out the defects' absorption, below the Tauc gap or under 0.25 eV in r²SCAN. A nearly gapless cell's index can be a fifth from the others'.", "check_against_measurements": {"summary": "Against measurements on chalcogenide films and glasses, this method's mean error, and its root-mean-square error in a change, were: density 3% low and 4% (32 cases, and 1 with no value); Young's modulus 14% low and 20% (32 cases); index 7% high and 11% (18 cases); dielectric constant κ 4% high and 24% (8 cases, and 2 with no value); Tauc gap 22% low and 29% (27 cases). Over amorphous materials of all sorts, they were 1% high and 2% for 50 bond lengths, and 1% high and 13% for 53 coordination numbers. Between like materials the Tauc gap did no better than predicting no change. There were too few cases to judge dielectric constant κ. No formation energy or thermal conductivity was compared.", "properties": {"density": {"bar": "met", "least_change_taken_as_resolved": "10%"}, "Young's modulus": {"bar": "missed, with an error in a change of 20%, against a bar of 13% and 44% for predicting no change", "least_change_taken_as_resolved": "22%"}, "refractive index": {"bar": "missed, with an error in a change of 11%, against a bar of 3.5% and 22% for predicting no change", "least_change_taken_as_resolved": "13%"}, "mean bond length": {"bar": "missed, with an error in a change of 2.7% among films, against a bar of 2% and 22% for predicting no change", "least_change_taken_as_resolved": "4%"}, "mean coordination number": {"bar": "missed, with an error in a change of 13% (15% among films), against a bar of 10% and 69% for predicting no change", "least_change_taken_as_resolved": "17%"}}, "failed": {"Tauc gap, between like materials": "an error in a change of 29%, against a bar of 9% and 24% for predicting no change"}}, "remarks": ["Tauc's line is fitted to the cells' mean r²SCAN spectrum of independent electrons, raised by that much, where α is 100,000 to 400,000 cm⁻¹."], "density_g_per_cm3": {"mean": 3.476, "standard_error": 0.04, "cells": 6}, "youngs_modulus_gpa": {"mean": 14.286, "standard_error": 0.974, "cells": 6}, "refractive_index": {"mean": 2.299, "standard_error": 0.016, "cells": 4}, "static_dielectric_constant": {"mean": 7.116, "standard_error": 0.172, "cells": 3}, "tauc_gap_ev": {"mean": 1.972, "standard_error": 0.029, "cells": 4}, "mean_coordination": {"mean": 2.52, "standard_error": 0.005, "cells": 6}, "mean_bond_length_angstrom": {"mean": 2.3, "standard_error": 0.001, "cells": 6}, "formation_energy_ev_per_atom": {"mean": -0.178, "standard_error": 0.005, "cells": 6}, "reuss_lower_bound_on_youngs_modulus_gpa": 11.816, "neighbours": {"Ge": {"S": {"number": 2.045, "median_distance_angstrom": 2.24}, "Se": {"number": 1.942, "median_distance_angstrom": 2.38}}, "S": {"Ge": {"number": 1.564, "median_distance_angstrom": 2.24}, "S": {"number": 0.137, "median_distance_angstrom": 2.047}, "Se": {"number": 0.294, "median_distance_angstrom": 2.215}}, "Se": {"Ge": {"number": 1.262, "median_distance_angstrom": 2.38}, "S": {"number": 0.25, "median_distance_angstrom": 2.215}, "Se": {"number": 0.5, "median_distance_angstrom": 2.358}}}, "spectrum": {"note": "Near and below the gap it includes the defect states that so fast a quench leaves.", "photon_energy_ev": [1.0, 1.5, 2.0, 2.5, 3.0, 3.5, 4.0, 4.5, 5.0], "epsilon_2": [0.053, 0.136, 0.262, 0.701, 2.258, 4.113, 4.701, 4.683, 4.605]}, "notes_on_the_results": {"remarks": ["Cell 4 gave no response to a field. Its gap in r²SCAN is under 0.25 eV, which is too narrow for a finite field.", "HSE06's highest filled and lowest empty levels at Γ, which may be a defect's, lie 2.33, 1.33, 1.52, 0.23 eV apart in the cells. It puts the six levels on each side of the gap 0.65 eV further apart, on average, than r²SCAN does.", "The cells' own indices are 2.289, 2.265, 2.342, 2.302, and those cells' mean density is 3.522 g/cm³."]}, "run_times": ["melt and quench on a learned NEP in LAMMPS, and an anneal on PET-MAD-S 1.6, 6 runs (100 atoms): 1,068 to 1,799 s each on 4 vCPUs (AMD EPYC).", "r²SCAN+rVV10 relaxation in VASP, 6 runs (100 atoms): 329 to 5,560 s each on 16 vCPUs (AMD EPYC, Intel Xeon).", "r²SCAN response to a field in VASP, 3 runs (100 atoms): 1,118 to 7,448 s each on 16 vCPUs (AMD EPYC, Intel Xeon).", "r²SCAN+rVV10 force constants in VASP, 3 runs (100 atoms): 742 to 913 s each on 16 vCPUs (AMD EPYC).", "r²SCAN+rVV10 elastic constants in VASP, 6 runs (100 atoms): 621 to 3,725 s each on 16 vCPUs (AMD EPYC, Intel Xeon).", "HSE06 levels in VASP, 4 runs (100 atoms): 135 to 2,240 s each on 16 vCPUs (AMD EPYC, Intel Xeon).", "r²SCAN optical spectrum in VASP, 4 runs (100 atoms): 505 to 996 s each on 16 vCPUs (Intel Xeon).", "r²SCAN response to a field in VASP, with no result: 152 s on 16 vCPUs (AMD EPYC)."]}